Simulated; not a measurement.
{"material": "amorphous SiO₂/largely crystalline HfO₂ with an oxide layer of 50% Tb and 50% Tm", "family": "dipole layers between amorphous silica and largely crystalline hafnia", "design": {"dopant": "Tb", "codopant": "Tm", "share": 50}, "added_cations_1e14_per_cm2": {"Tb": 3.63, "Tm": 3.63}, "method": "Learned potentials made this structure. NEP89 quenched the two films, and PET-MAD relaxed them, and then, with every mass set to 25 u, melted the middle of the stack at 5000 K, held it at 3200 K for 4.5 ps, cooled it to 1400 K in 9 ps and then to 100 K, and relaxed it. r²SCAN in our DFT code at 500 eV (PAW, Γ point, dipole correction) then relaxed it for up to 12 steps, towards 0.12 eV/Å. Atoms tagged 0 stayed where the potentials put them, and those tagged 2 moved as one body. The undoped stacks' and crystalline oxides' values were calculated beforehand in our DFT code, with the same PAW files. A threshold shift is the vacuum step of a blank, which is the same stack with a layer of HfO₂, less this stack's. The learned potential is poor for open 4f shells, so it melted Y in place of Tb, and only the DFT relaxation tells the two apart. There Tb is trivalent, with its 4f electrons held in the core, so their levels are left out of the gap. The learned potential is poor for open 4f shells, so it melted Lu in place of Tm, and only the DFT relaxation tells the two apart. There Tm is trivalent, with its 4f electrons held in the core, so their levels are left out of the gap.", "check_against_measurements": "This method missed its check: for six elements, differences between mean shifts were 0.32 V off, where 0.25 was allowed and predicting no change gives 0.44. That supports a large change's direction, and not its size. The other quantities are unchecked. No measured shift was compared for Tb. No measured shift was compared for Tm.", "limits": "There is no silicon channel, gate metal or fixed charge, and the layer was put at the interface by hand. The potentials have no explicit long-range electrostatics. PET-MAD's energies favour large dipoles more than r²SCAN's do, so it probably exaggerates differences between layers. The slab's free faces can set its gap. The melt's height is fixed by an assumed volume for each oxide, which the added thickness mostly repeats.", "note": "This is one small glass. Its step scatters from glass to glass by 0.6 to 1.2 V, depending on the layer, so only the mean of many is a prediction. A state's shares are as our DFT code divides it among the atoms, and another division would give other shares.", "caution": "Some of these results are doubtful; see the notes after them.", "zero_of_the_shifts": "The blank only adds HfO₂ to HfO₂, which should shift nothing, yet its vacuum step lies 0.26 ± 0.05 V from that of the stack with no layer, for an unknown cause. So the zero of these shifts is unsure by about that much, and those from the blank were mostly more negative than the measured ones.", "threshold_shift_of_all_cells_V": {"mean": -0.295, "standard_error": 0.077, "cells": 128, "mean_from_the_stack_with_no_layer": -0.03}, "r2SCAN": {"vacuum_step_hafnia_less_silica_eV": -1.53, "slab_gap_eV": 4.143, "highest_filled_state_shares": {"O": 0.94, "Si": 0.0, "Hf": 0.04, "Tb": 0.01, "Tm": 0.0}, "lowest_empty_state_shares": {"O": 0.39, "Si": 0.0, "Hf": 0.61, "Tb": 0.0, "Tm": 0.0}, "threshold_shift_V": -0.261, "largest_force_left_eV_per_angstrom": 0.101, "dopants": {"Tb": {"effective_coordination_number": 5.58, "oxygen_bond_angstrom": 2.289, "share_of_its_oxygens_on_Si": 0.2, "share_of_its_oxygens_on_Hf": 0.7}, "Tm": {"effective_coordination_number": 4.81, "oxygen_bond_angstrom": 2.181, "share_of_its_oxygens_on_Si": 0.44, "share_of_its_oxygens_on_Hf": 0.5}}, "Si_O_Si_bridges": 44, "oxygens_on_one_Si": 8, "O_O_bonds": 0}, "structure_from_the_learned_potentials": {"cell_angstrom": [10.5, 10.5, 29.0], "elements": "O O Si O Si O Si O O O O Si O Si O O Si O O O O O O Si O O O O Si O O O Si Si Si O O Si O O Si O Si O O Si Si O O Si O Si Si O Si Si O O O O O O O O O O O Si O O Si Si Hf O O Hf O Hf Hf O O O O O O Hf O Hf O O O O O Hf Hf O Hf Hf O O Hf Hf O O Hf Hf Hf O O Hf O Hf O O O O O O Hf Hf O O O Hf O Hf O O O O O O O O O O O O Hf O O O Hf Hf O Tb Tm O O Tm Tb Tb Tm O O O Tb Tm O O O O O O", "tags": "11100011000100101010111111001111011110100100110001010000101110011011010122222211221222221121222212211121121121211122221212121121112111112112112111111111111111111111", "positions_angstrom": [[6.994, 2.642, 10.269], [3.339, 5.237, 10.111], [3.391, 5.063, 11.707], [10.055, 2.446, 8.895], [4.059, 4.326, 5.945], [10.076, 6.903, 7.737], [3.315, 7.511, 13.197], [7.456, 1.246, 12.401], [9.13, 8.247, 5.858], [6.52, 6.773, 7.7], [8.006, 0.011, 5.79], [4.665, 9.032, 10.654], [5.602, 4.932, 5.879], [1.937, 6.441, 5.637], [1.296, 7.521, 9.657], [5.473, 0.71, 6.527], [6.405, 5.32, 11.807], [7.048, 4.171, 7.932], [7.041, 6.74, 12.156], [9.766, 10.467, 7.643], [9.278, 0.365, 10.116], [5.522, 7.994, 9.782], [3.714, 9.75, 9.57], [2.91, 0.63, 9.306], [4.782, 3.321, 9.181], [9.579, 7.092, 11.909], [3.003, 5.303, 5.099], [2.064, 6.485, 7.262], [6.844, 10.227, 12.433], [7.132, 4.011, 12.474], [1.932, 3.334, 9.168], [4.858, 5.314, 12.304], [3.913, 1.186, 6.371], [8.19, 7.666, 11.419], [6.328, 3.784, 9.324], [5.599, 10.136, 11.388], [2.468, 6.204, 12.459], [9.46, 9.825, 6.153], [6.407, 5.15, 10.202], [7.665, 1.368, 7.985], [1.809, 9.397, 5.894], [8.036, 7.729, 9.779], [6.841, 5.403, 6.876], [6.835, 9.361, 7.903], [7.976, 9.17, 11.983], [0.522, 3.17, 9.976], [6.793, 7.977, 8.759], [0.389, 10.054, 5.369], [3.007, 0.001, 5.662], [3.552, 2.046, 12.071], [3.948, 2.685, 5.653], [3.354, 4.084, 8.946], [1.074, 7.456, 8.098], [0.328, 6.162, 5.332], [9.141, 1.09, 8.659], [9.542, 6.713, 6.21], [2.852, 1.111, 13.103], [3.537, 4.511, 7.426], [3.368, 1.585, 10.531], [6.455, 9.866, 13.943], [0.162, 4.401, 10.908], [3.166, 1.264, 7.817], [1.465, 8.93, 7.457], [0.539, 1.992, 11.239], [3.86, 8.238, 11.835], [2.218, 7.992, 5.132], [0.562, 9.865, 11.875], [6.682, 2.549, 11.874], [8.254, 5.712, 6.097], [1.342, 0.308, 9.501], [6.946, 0.243, 7.033], [0.288, 0.427, 10.728], [9.879, 8.899, 23.464], [2.875, 2.402, 21.895], [8.124, 4.806, 23.89], [8.127, 0.992, 22.375], [9.873, 2.404, 21.892], [4.626, 0.992, 22.378], [4.431, 5.192, 18.382], [8.066, 1.01, 20.245], [2.875, 7.65, 21.878], [1.127, 10.044, 23.896], [7.885, 8.95, 19.531], [8.13, 10.048, 23.896], [9.877, 5.123, 22.076], [6.377, 8.901, 23.468], [6.375, 10.377, 22.086], [1.128, 6.238, 22.358], [3.055, 6.634, 18.041], [10.277, 4.145, 17.108], [4.623, 10.048, 23.901], [9.951, 1.221, 17.368], [9.882, 7.65, 21.876], [2.877, 3.655, 23.476], [6.376, 3.659, 23.472], [8.124, 2.362, 23.848], [2.925, 2.219, 19.732], [9.875, 3.656, 23.474], [9.878, 10.377, 22.08], [6.228, 6.578, 18.22], [6.257, 3.025, 16.561], [7.905, 5.233, 18.547], [4.628, 2.36, 23.852], [8.269, 3.722, 19.682], [6.269, 7.848, 19.812], [1.127, 0.991, 22.374], [9.708, 2.732, 15.806], [9.528, 6.483, 18.206], [1.126, 7.602, 23.834], [9.676, 7.802, 19.74], [1.127, 4.8, 23.892], [3.017, 7.837, 19.725], [0.385, 2.047, 14.354], [4.718, 8.594, 16.558], [6.377, 5.124, 22.07], [8.129, 7.608, 23.829], [6.372, 2.403, 21.891], [2.878, 5.12, 22.078], [7.938, 9.368, 15.165], [8.127, 6.241, 22.356], [2.801, 4.076, 18.914], [4.628, 4.804, 23.892], [8.028, 6.51, 20.262], [2.876, 8.899, 23.466], [3.005, 1.202, 18.038], [8.47, 0.187, 18.432], [1.122, 2.357, 23.849], [4.58, 6.388, 20.221], [4.712, 9.019, 19.55], [6.781, 1.548, 18.058], [6.379, 7.653, 21.877], [4.19, 7.065, 14.424], [1.325, 1.103, 20.065], [2.795, 3.609, 12.216], [10.169, 9.499, 18.776], [9.67, 9.863, 14.673], [4.63, 7.607, 23.829], [5.953, 3.9, 18.632], [6.736, 2.472, 19.876], [2.876, 10.375, 22.082], [7.82, 2.351, 15.556], [4.75, 1.544, 20.204], [4.627, 6.239, 22.357], [1.219, 0.209, 17.991], [4.994, 1.716, 16.062], [4.938, 0.07, 17.413], [0.516, 3.607, 12.901], [1.083, 6.81, 20.047], [9.831, 4.412, 14.402], [0.936, 7.764, 11.612], [5.844, 6.805, 15.899], [2.572, 8.073, 16.194], [1.077, 5.501, 18.088], [5.116, 2.415, 12.25], [0.968, 6.583, 16.279], [2.2, 9.011, 18.429], [1.168, 0.014, 14.05], [9.487, 5.951, 15.752], [7.648, 4.903, 16.593], [7.374, 9.802, 17.011], [1.731, 10.101, 16.134], [4.883, 4.828, 16.478], [2.042, 8.355, 13.727], [7.897, 7.396, 15.279]]}, "structure_after_r2SCAN": {"cell_angstrom": [10.5, 10.5, 29.0], "elements": "O O Si O Si O Si O O O O Si O Si O O Si O O O O O O Si O O O O Si O O O Si Si Si O O Si O O Si O Si O O Si Si O O Si O Si Si O Si Si O O O O O O O O O O O Si O O Si Si Hf O O Hf O Hf Hf O O O O O O Hf O Hf O O O O O Hf Hf O Hf Hf O O Hf Hf O O Hf Hf Hf O O Hf O Hf O O O O O O Hf Hf O O O Hf O Hf O O O O O O O O O O O O Hf O O O Hf Hf O Tb Tm O O Tm Tb Tb Tm O O O Tb Tm O O O O O O", "tags": "11100011000100101010111111001111011110100100110001010000101110011011010122222211221222221121222212211121121121211122221212121121112111112112112111111111111111111111", "positions_angstrom": [[7.048, 2.662, 10.239], [3.378, 5.258, 10.118], [3.458, 5.083, 11.712], [10.055, 2.446, 8.895], [4.059, 4.326, 5.945], [10.076, 6.903, 7.737], [3.366, 7.55, 13.206], [7.505, 1.261, 12.368], [9.13, 8.247, 5.858], [6.52, 6.773, 7.7], [8.006, 0.011, 5.79], [4.682, 9.044, 10.638], [5.602, 4.932, 5.879], [1.937, 6.441, 5.637], [1.318, 7.524, 9.652], [5.473, 0.71, 6.527], [6.46, 5.335, 11.796], [7.048, 4.171, 7.932], [7.09, 6.754, 12.152], [9.766, 10.467, 7.643], [9.293, 0.375, 10.119], [5.525, 7.987, 9.781], [3.732, 9.761, 9.558], [2.922, 0.636, 9.304], [4.798, 3.334, 9.188], [9.629, 7.14, 11.897], [3.003, 5.303, 5.099], [2.064, 6.485, 7.262], [6.87, 10.249, 12.412], [7.201, 4.027, 12.452], [1.944, 3.357, 9.163], [4.92, 5.337, 12.319], [3.913, 1.186, 6.371], [8.228, 7.691, 11.408], [6.341, 3.798, 9.323], [5.623, 10.141, 11.372], [2.531, 6.2, 12.502], [9.46, 9.825, 6.153], [6.424, 5.165, 10.197], [7.665, 1.368, 7.985], [1.809, 9.397, 5.894], [8.045, 7.744, 9.774], [6.841, 5.403, 6.876], [6.835, 9.361, 7.903], [8.002, 9.188, 11.981], [0.529, 3.186, 9.96], [6.793, 7.977, 8.759], [0.389, 10.054, 5.369], [3.007, 0.001, 5.662], [3.621, 2.065, 12.035], [3.948, 2.685, 5.653], [3.371, 4.098, 8.953], [1.074, 7.456, 8.098], [0.328, 6.162, 5.332], [9.141, 1.09, 8.659], [9.542, 6.713, 6.21], [2.98, 1.108, 13.078], [3.537, 4.511, 7.426], [3.394, 1.611, 10.503], [6.48, 9.936, 13.932], [0.169, 4.433, 10.869], [3.166, 1.264, 7.817], [1.465, 8.93, 7.457], [0.563, 2.026, 11.235], [3.85, 8.248, 11.802], [2.218, 7.992, 5.132], [0.591, 9.91, 11.883], [6.746, 2.568, 11.842], [8.254, 5.712, 6.097], [1.356, 0.322, 9.507], [6.946, 0.243, 7.033], [0.303, 0.462, 10.73], [10.114, 9.124, 23.449], [3.11, 2.627, 21.88], [8.359, 5.031, 23.876], [8.363, 1.216, 22.36], [10.108, 2.629, 21.877], [4.861, 1.216, 22.364], [4.652, 5.385, 18.373], [8.3, 1.215, 20.229], [3.11, 7.874, 21.864], [1.362, 10.268, 23.881], [8.117, 9.145, 19.517], [8.365, 10.273, 23.881], [10.112, 5.347, 22.061], [6.613, 9.125, 23.453], [6.611, 10.601, 22.071], [1.364, 6.462, 22.344], [3.275, 6.826, 18.036], [10.404, 4.355, 17.138], [4.859, 10.272, 23.886], [10.166, 1.42, 17.375], [10.117, 7.875, 21.861], [3.112, 3.88, 23.462], [6.611, 3.883, 23.457], [8.36, 2.587, 23.833], [3.15, 2.404, 19.712], [10.11, 3.881, 23.459], [10.113, 10.601, 22.065], [6.447, 6.762, 18.201], [6.452, 3.206, 16.557], [8.135, 5.428, 18.517], [4.863, 2.585, 23.837], [8.483, 3.933, 19.675], [6.505, 8.034, 19.79], [1.362, 1.216, 22.359], [9.898, 2.913, 15.823], [9.741, 6.706, 18.173], [1.362, 7.826, 23.819], [9.898, 8.001, 19.72], [1.362, 5.025, 23.877], [3.249, 8.026, 19.709], [0.572, 2.212, 14.372], [4.966, 8.746, 16.548], [6.612, 5.348, 22.056], [8.365, 7.832, 23.815], [6.607, 2.627, 21.876], [3.114, 5.345, 22.063], [8.01, 9.576, 15.159], [8.363, 6.465, 22.342], [3.023, 4.267, 18.913], [4.863, 5.029, 23.877], [8.257, 6.705, 20.241], [3.112, 9.123, 23.451], [3.208, 1.402, 18.013], [8.691, 0.381, 18.428], [1.358, 2.582, 23.834], [4.816, 6.588, 20.211], [4.952, 9.204, 19.535], [7.01, 1.753, 18.049], [6.614, 7.878, 21.863], [4.305, 7.192, 14.418], [1.552, 1.308, 20.063], [2.864, 3.621, 12.19], [10.4, 9.691, 18.765], [9.713, 10.14, 14.673], [4.866, 7.831, 23.815], [6.161, 4.098, 18.645], [6.962, 2.671, 19.86], [3.112, 10.599, 22.068], [8.019, 2.551, 15.541], [4.974, 1.732, 20.189], [4.862, 6.464, 22.342], [1.438, 0.39, 17.964], [5.212, 1.887, 16.067], [5.161, 0.231, 17.451], [0.603, 3.727, 12.876], [1.31, 7.014, 20.032], [10.016, 4.577, 14.431], [1.004, 7.814, 11.618], [6.052, 6.94, 15.853], [2.798, 8.235, 16.178], [1.293, 5.659, 18.099], [5.178, 2.455, 12.186], [1.199, 6.719, 16.291], [2.461, 9.225, 18.422], [1.251, 0.127, 14.038], [9.689, 6.164, 15.754], [7.82, 5.14, 16.557], [7.551, 10.014, 17.026], [1.874, 10.238, 16.114], [5.075, 4.98, 16.479], [2.091, 8.391, 13.736], [8.095, 7.614, 15.269]]}, "notes_on_the_results": {"known_limit": "Where our DFT code holds a lanthanide's 4f shell in the core, it uses pslibrary's PAW files with an added f projector. That projector was set by agreement with VASP, so a repeat in VASP isn't wholly independent. "}, "run_times": ["melt and quench of 2 cells with the learned potential PET-MAD, 64 runs (164 atoms): 1,967 to 5,433 s each on 4 vCPUs (AMD EPYC, Intel Xeon).", "r²SCAN relaxation in our DFT code, 128 runs (164 atoms): 155 to 978 s each on 16 vCPUs (AMD EPYC, Intel Xeon).", "HSE06 single point in our DFT code, 4 runs (164 atoms): 608 to 1,750 s each on 16 vCPUs (AMD EPYC, Intel Xeon)."]}